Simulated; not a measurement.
{"formula": "CsKF3", "space_group": "P2_1/m", "property": "effective masses", "method": {"name": "r²SCAN without spin–orbit coupling or phonons, as the bare bands' conductivity masses, averaged over each edge's carriers at 300 K", "program": "The DFT code and BoltzTraP2 26.3.1"}, "notes": ["A carrier's mass is the harmonic mean over directions.", "The distance to the next band is the least at one k-point, among the states within 0.1 eV of the edge.", "A density-of-states mass is that of one band with both spins which would hold as many carriers.", "The moments are held in their order, which a real crystal may have lost at 300 K. Another order, even of nearly the same energy, can halve or double a heavy mass.", "Values are capped at 50 mₑ. A heavier mass is only rough, and the interpolation's noise can make it far too light.", "Coordinates of k are in the reciprocal axes of the conventional cell.", "The remaining notes are on the crystal's structure and ground state.", "Where the moments lie on non-metals, the gap in r²SCAN can be far narrower than a hybrid functional's.", "r²SCAN can choose the wrong magnetic order, or give one to a crystal that really has none."], "caution": "Some of these results are doubtful; see the notes after them.", "structure": {"cell": {"a": 4.212, "b": 5.571, "c": 8.984, "beta": 98.95}, "sites": [["Cs", "2e", 0.1518, 0.25, 0.1502], ["K", "2e", 0.2847, 0.25, 0.5842], ["F", "2e", 0.5372, 0.25, 0.8986], ["F", "2e", 0.7222, 0.25, 0.3958], ["F", "2e", 0.8484, 0.25, 0.7589]], "relaxed_in": "r²SCAN", "starting_structure": "a calculated one from the Alexandria database"}, "values": {"electron_mass_mₑ": 47, "electron_masses_by_direction_mₑ": {"at 28° from [10−1]": 20, "at 12° from [101]": "over 50", "along b": "over 50"}, "electron_density_of_states_mass_mₑ": 25, "effective_density_of_conduction_states_at_300_K_per_cm3": 3.1e+21, "conduction_bottom_at": "zone-boundary point k = (0.5, 0, 0)", "distance_to_the_next_conduction_band_of_its_spin_eV": 0.0, "distance_to_the_conduction_bottom_of_the_other_spin_eV": "over 5", "hole_mass_mₑ": 35, "hole_masses_by_direction_mₑ": {"at 11° from a": 24, "along b": 41, "at 11° from the normal to the ab plane": "over 50"}, "hole_density_of_states_mass_mₑ": 20, "effective_density_of_valence_states_at_300_K_per_cm3": 2.3e+21, "valence_top_at": "zone-boundary point k = (0.5, 0, 0)", "distance_to_the_next_valence_band_of_its_spin_eV": 0.0, "distance_to_the_valence_top_of_the_other_spin_eV": 0.03}, "ground_state": {"method": "r²SCAN", "program": "dft", "energy_above_hull_meV_per_atom": 37, "magnetic_order": "ferromagnetic", "kind_of_order_is_decided_in_this_method": false}, "notes_on_the_results": {"notes": ["Electrons, whose edge lies at the zone-boundary point k = (0.5, 0, 0): 20.5 mₑ at 28° from [10−1], 91 at 12° from [101] and 270 along b, with a harmonic mean of 47.2. Their density-of-states mass, that of one band with both spins which would hold as many carriers as all their valleys do, is 24.6 mₑ. At the edge's own wavevector, the next band of its spin lies 0.03 eV higher. Among the states within 0.1 eV of the edge, that vertical distance falls to zero. The other spin's edge lies about 5.51 eV higher.", "Holes, whose edge lies at the zone-boundary point k = (0.5, 0, 0): 23.8 mₑ at 11° from a, 41.3 along b and 53 at 11° from the normal to the ab plane, with a harmonic mean of 35.3. Their density-of-states mass, that of one band with both spins which would hold as many carriers as all their valleys do, is 20.1 mₑ. At the edge's own wavevector, the next band of its spin lies 0.02 eV lower. Among the states within 0.1 eV of the edge, that vertical distance falls to zero. The other spin's edge lies about 0.03 eV lower.", "The gap of these bands, 1.47 eV, is well under HSE06's, 3.24, so their edges may be other states than the real ones, or have other shapes.", "The remaining notes are on the crystal's structure and ground state.", "The crystal's relaxation began in space group Cmcm with 10 atoms in the primitive cell, and didn't keep that symmetry.", "The magnetic order is undecided, since the lowest states are too close to rank with confidence."], "on_the_method": {"known_error": "We have no test on magnets or on bands as narrow as its electrons' and holes', whose masses depend strongly on the functional, and whose real carriers often hop as small polarons."}}, "run_times": {"this_property": ["r²SCAN single point with band energies, 5 runs (10 atoms, 210 k-points, spin-polarised): from 19 s (bands at 1 k-point) to 33 s (bands at 320 k-points) on 16 vCPUs (Intel Xeon), summing to 2.1 min.", "BoltzTraP2, band interpolation and Boltzmann transport (10 atoms, 14 bands, 301 irreducible k-points): 6 s on 4 vCPUs (AMD EPYC).", "Together these used 35 vCPU-minutes."]}}